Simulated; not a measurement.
{"material": "amorphous Al₀.₈Dy₀.₂O₁.₅ on GaN", "family": "amorphous insulators on GaN and silicon carbide", "design": {"channel": "GaN", "host": "Al", "guest": "Dy", "share": 0.2, "nitrogen": 0}, "what": "one periodic stack of amorphous Al₀.₈Dy₀.₂O₁.₅ and GaN(0001), with two interfaces", "formula": "Al40Dy10Ga120H18N120O84", "method": "Quenched from the melt with the learned potential PET-MAD, and partly relaxed in r²SCAN (our DFT code) with the channel's inner planes held. The barriers use this stack's line-up, HSE06 edges for the channel, and dielectric-dependent PBE0 edges for the vibrating glass. The channel is two mirrored halves, whose backs are capped with hydrogen and face each other across a gap.", "check_against_measurements": {"summary": "Barriers for holes were compared with 18 photoemission values from three groups, mostly of simple oxides on GaN. A change of insulator within one group's values was 0.63 eV off, against 1.03 eV for predicting no change, but among the metal oxides alone it was hardly better than predicting no change. Barriers for electrons failed the same check (1.6 eV off, no better than no change), and oxynitrides, the interface's own dipole and the other properties are unchecked.", "properties": {"barrier for holes": {"bar": "missed, with an error in a change of 0.63 eV, where 0.5 was allowed and predicting no change gives 1.03", "least_change_taken_as_resolved": "0.65 eV"}}, "failed": {"barrier for electrons": "an error in a change of 1.63 eV, against a bar of 0.50 and 1.60 for predicting no change"}}, "known_limit": "Against 12 measured cases on GaN and SiC, ten of this method's conduction edges were within about 0.8 eV, as often high as low. MgO's was about 3 eV too low, and that of an oxide of Al and Ti 1.5 eV too high. So a change in the barrier for electrons between insulators was no better than predicting none. Where our DFT code holds a lanthanide's 4f shell in the core, it uses pslibrary's PAW files with an added f projector. That projector was set by agreement with VASP, so a repeat in VASP isn't wholly independent.", "caveats": ["The learned potential treated Dy as Y. DFT has Dy with its 4f shell in the core, so the edges leave out any 4f levels.", "By our own rule, a cell is partly crystallised if its cations' strongest Bragg peak is over half a perfect crystal's. Glassy ones have 0.15 to 0.4 of it, and some lie between.", "The hybrid's gaps of these glasses can miss those of real films by about 2 eV either way. Silica's is 9.9 eV against a measured 8.9 (Afanas'ev and Stesmans, 2000), and MgO's barriers on GaN are 2.3 eV for holes and 0.1 for electrons, against a measured 1.2 and 2.8 (Supardan and colleagues, 2019)."], "against_photoemission": "This very pair wasn't compared. In the check's Al₂O₃ on GaN, the insulator's conduction edge over the channel's valence edge is 0.13 eV above the median of 3 series of measurements (whose values span 0.8 eV), and the barrier for holes is within 0.1 eV of the median of 2 series of measurements (whose values span 0.8 eV). This design may miss by another amount.", "quench_ps": 13.8, "partly_crystallised": false, "strongest_bragg_peak_of_the_cations": 0.217, "barriers_ev": {"electrons": 2.149, "holes": 1.522}, "r2scan_gap_at_one_k_point_ev": 2.374, "largest_force_left_ev_angstrom": 0.063, "structure_from_learned_potential": {"lattice_angstrom": [[9.567, 5.524, 0.0], [-9.567, 5.524, 0.0], [0.0, 0.0, 47.073]], "sites_fractional": [["Ga", 0.004, 0.5006, 0.5973], ["Ga", 0.1721, 0.8365, 0.5967], ["Ga", 0.008, 0.0031, 0.5961], ["Ga", 0.169, 0.3338, 0.5939], ["Ga", 0.338, 0.6635, 0.5955], ["Ga", 0.3404, 0.1673, 0.5968], ["Ga", 0.4998, 0.4955, 0.5954], ["Ga", 0.6721, 0.8309, 0.5948], ["Ga", 0.4991, 0.9959, 0.5924], ["Ga", 0.674, 0.3373, 0.5971], ["Ga", 0.841, 0.6692, 0.5957], ["Ga", 0.8381, 0.1724, 0.5947], ["N", 0.1712, 0.6689, 0.5836], ["N", 0.3338, 0.9994, 0.5815], ["N", 0.174, 0.1684, 0.5825], ["N", 0.3364, 0.4992, 0.581], ["N", 0.5042, 0.83, 0.5814], ["N", 0.5065, 0.3325, 0.5825], ["N", 0.671, 0.6635, 0.5829], ["N", 0.839, 0.0026, 0.5833], ["N", 0.6665, 0.1668, 0.5824], ["N", 0.839, 0.5018, 0.5826], ["N", 0.0054, 0.8353, 0.5823], ["N", 0.005, 0.3379, 0.5811], ["Ga", 0.1669, 0.6669, 0.5415], ["Ga", 0.3324, 0.9999, 0.5404], ["Ga", 0.1679, 0.1668, 0.541], ["Ga", 0.3338, 0.5, 0.5402], ["Ga", 0.5002, 0.8321, 0.5403], ["Ga", 0.5009, 0.3329, 0.5412], ["Ga", 0.6671, 0.6657, 0.541], ["Ga", 0.8345, 0.0007, 0.5411], ["Ga", 0.6669, 0.1676, 0.5408], ["Ga", 0.8341, 0.4999, 0.5412], ["Ga", 0.0009, 0.8335, 0.5409], ["Ga", 0.0009, 0.3347, 0.5404], ["N", 0.0, 0.5, 0.5273], ["N", 0.1667, 0.8333, 0.5273], ["N", 0.0, 0.0, 0.5273], ["N", 0.1667, 0.3333, 0.5273], ["N", 0.3333, 0.6667, 0.5273], ["N", 0.3333, 0.1667, 0.5273], ["N", 0.5, 0.5, 0.5273], ["N", 0.6667, 0.8333, 0.5273], ["N", 0.5, 0.0, 0.5273], ["N", 0.6667, 0.3333, 0.5273], ["N", 0.8333, 0.6667, 0.5273], ["N", 0.8333, 0.1667, 0.5273], ["Ga", 0.0, 0.5, 0.4857], ["Ga", 0.1667, 0.8333, 0.4857], ["Ga", 0.0, 0.0, 0.4857], ["Ga", 0.1667, 0.3333, 0.4857], ["Ga", 0.3333, 0.6667, 0.4857], ["Ga", 0.3333, 0.1667, 0.4857], ["Ga", 0.5, 0.5, 0.4857], ["Ga", 0.6667, 0.8333, 0.4857], ["Ga", 0.5, 0.0, 0.4857], ["Ga", 0.6667, 0.3333, 0.4857], ["Ga", 0.8333, 0.6667, 0.4857], ["Ga", 0.8333, 0.1667, 0.4857], ["N", 0.1667, 0.6667, 0.4721], ["N", 0.3333, 1.0, 0.4721], ["N", 0.1667, 0.1667, 0.4721], ["N", 0.3333, 0.5, 0.4721], ["N", 0.5, 0.8333, 0.4721], ["N", 0.5, 0.3333, 0.4721], ["N", 0.6667, 0.6667, 0.4721], ["N", 0.8333, 1.0, 0.4721], ["N", 0.6667, 0.1667, 0.4721], ["N", 0.8333, 0.5, 0.4721], ["N", 0.0, 0.8333, 0.4721], ["N", 1.0, 0.3333, 0.4721], ["Ga", 0.1667, 0.6667, 0.4305], ["Ga", 0.3333, 1.0, 0.4305], ["Ga", 0.1667, 0.1667, 0.4305], ["Ga", 0.3333, 0.5, 0.4305], ["Ga", 0.5, 0.8333, 0.4305], ["Ga", 0.5, 0.3333, 0.4305], ["Ga", 0.6667, 0.6667, 0.4305], ["Ga", 0.8333, 1.0, 0.4305], ["Ga", 0.6667, 0.1667, 0.4305], ["Ga", 0.8333, 0.5, 0.4305], ["Ga", 0.0, 0.8333, 0.4305], ["Ga", 1.0, 0.3333, 0.4305], ["N", 0.0, 0.5, 0.4169], ["N", 0.1667, 0.8333, 0.4169], ["N", 0.0, 0.0, 0.4169], ["N", 0.1667, 0.3333, 0.4169], ["N", 0.3333, 0.6667, 0.4169], ["N", 0.3333, 0.1667, 0.4169], ["N", 0.5, 0.5, 0.4169], ["N", 0.6667, 0.8333, 0.4169], ["N", 0.5, 0.0, 0.4169], ["N", 0.6667, 0.3333, 0.4169], ["N", 0.8333, 0.6667, 0.4169], ["N", 0.8333, 0.1667, 0.4169], ["Ga", 0.0, 0.5, 0.3754], ["Ga", 0.1667, 0.8333, 0.3754], ["Ga", 0.0, 0.0, 0.3754], ["Ga", 0.1667, 0.3333, 0.3754], ["Ga", 0.3333, 0.6667, 0.3754], ["Ga", 0.3333, 0.1667, 0.3754], ["Ga", 0.5, 0.5, 0.3754], ["Ga", 0.6667, 0.8333, 0.3754], ["Ga", 0.5, 0.0, 0.3754], ["Ga", 0.6667, 0.3333, 0.3754], ["Ga", 0.8333, 0.6667, 0.3754], ["Ga", 0.8333, 0.1667, 0.3754], ["N", 0.1667, 0.6667, 0.3618], ["N", 0.3333, 1.0, 0.3618], ["N", 0.1667, 0.1667, 0.3618], ["N", 0.3333, 0.5, 0.3618], ["N", 0.5, 0.8333, 0.3618], ["N", 0.5, 0.3333, 0.3618], ["N", 0.6667, 0.6667, 0.3618], ["N", 0.8333, 1.0, 0.3618], ["N", 0.6667, 0.1667, 0.3618], ["N", 0.8333, 0.5, 0.3618], ["N", 0.0, 0.8333, 0.3618], ["N", 1.0, 0.3333, 0.3618], ["H", 0.3333, 1.0, 0.3401], ["H", 0.1667, 0.1667, 0.3401], ["H", 0.3333, 0.5, 0.3401], ["H", 0.5, 0.8333, 0.3401], ["H", 0.6667, 0.6667, 0.3401], ["H", 0.6667, 0.1667, 0.3401], ["H", 0.8333, 0.5, 0.3401], ["H", 0.0, 0.8333, 0.3401], ["H", 1.0, 0.3333, 0.3401], ["Ga", 0.0006, 0.5004, 0.0005], ["Ga", 0.1647, 0.8302, 0.9985], ["Ga", 0.0037, 0.997, 0.9983], ["Ga", 0.1664, 0.3366, 0.0017], ["Ga", 0.3313, 0.6665, 0.0029], ["Ga", 0.3331, 0.1785, 0.9973], ["Ga", 0.5051, 0.5021, 0.9998], ["Ga", 0.6638, 0.8288, 0.0004], ["Ga", 0.5017, 0.9991, 0.9996], ["Ga", 0.6671, 0.3298, 0.0023], ["Ga", 0.8362, 0.6688, 0.003], ["Ga", 0.8388, 0.1637, 0.0002], ["N", 0.1659, 0.6681, 0.0148], ["N", 0.3342, 0.0062, 0.0102], ["N", 0.1654, 0.1673, 0.0129], ["N", 0.3385, 0.5012, 0.0139], ["N", 0.5003, 0.8332, 0.0144], ["N", 0.5, 0.334, 0.0139], ["N", 0.6665, 0.6664, 0.0148], ["N", 0.8347, 0.9939, 0.0126], ["N", 0.6703, 0.1631, 0.0137], ["N", 0.8334, 0.4984, 0.014], ["N", 0.0039, 0.8362, 0.0145], ["N", 0.9983, 0.3329, 0.0145], ["Ga", 0.1661, 0.6673, 0.0557], ["Ga", 0.3332, 0.0011, 0.0537], ["Ga", 0.1666, 0.1662, 0.0548], ["Ga", 0.3347, 0.5002, 0.0554], ["Ga", 0.5005, 0.8337, 0.0556], ["Ga", 0.4993, 0.3333, 0.0552], ["Ga", 0.6661, 0.6665, 0.0557], ["Ga", 0.834, 0.9989, 0.0547], ["Ga", 0.6673, 0.1656, 0.0552], ["Ga", 0.8338, 0.4997, 0.0555], ["Ga", 0.0013, 0.8347, 0.0554], ["Ga", 0.9995, 0.3334, 0.0555], ["N", 0.0, 0.5, 0.0688], ["N", 0.1667, 0.8333, 0.0688], ["N", 0.0, 0.0, 0.0688], ["N", 0.1667, 0.3333, 0.0688], ["N", 0.3333, 0.6667, 0.0688], ["N", 0.3333, 0.1667, 0.0688], ["N", 0.5, 0.5, 0.0688], ["N", 0.6667, 0.8333, 0.0688], ["N", 0.5, 0.0, 0.0688], ["N", 0.6667, 0.3333, 0.0688], ["N", 0.8333, 0.6667, 0.0688], ["N", 0.8333, 0.1667, 0.0688], ["Ga", 0.0, 0.5, 0.1103], ["Ga", 0.1667, 0.8333, 0.1103], ["Ga", 0.0, 0.0, 0.1103], ["Ga", 0.1667, 0.3333, 0.1103], ["Ga", 0.3333, 0.6667, 0.1103], ["Ga", 0.3333, 0.1667, 0.1103], ["Ga", 0.5, 0.5, 0.1103], ["Ga", 0.6667, 0.8333, 0.1103], ["Ga", 0.5, 0.0, 0.1103], ["Ga", 0.6667, 0.3333, 0.1103], ["Ga", 0.8333, 0.6667, 0.1103], ["Ga", 0.8333, 0.1667, 0.1103], ["N", 0.1667, 0.6667, 0.1239], ["N", 0.3333, 1.0, 0.1239], ["N", 0.1667, 0.1667, 0.1239], ["N", 0.3333, 0.5, 0.1239], ["N", 0.5, 0.8333, 0.1239], ["N", 0.5, 0.3333, 0.1239], ["N", 0.6667, 0.6667, 0.1239], ["N", 0.8333, 1.0, 0.1239], ["N", 0.6667, 0.1667, 0.1239], ["N", 0.8333, 0.5, 0.1239], ["N", 0.0, 0.8333, 0.1239], ["N", 1.0, 0.3333, 0.1239], ["Ga", 0.1667, 0.6667, 0.1655], ["Ga", 0.3333, 1.0, 0.1655], ["Ga", 0.1667, 0.1667, 0.1655], ["Ga", 0.3333, 0.5, 0.1655], ["Ga", 0.5, 0.8333, 0.1655], ["Ga", 0.5, 0.3333, 0.1655], ["Ga", 0.6667, 0.6667, 0.1655], ["Ga", 0.8333, 1.0, 0.1655], ["Ga", 0.6667, 0.1667, 0.1655], ["Ga", 0.8333, 0.5, 0.1655], ["Ga", 0.0, 0.8333, 0.1655], ["Ga", 1.0, 0.3333, 0.1655], ["N", 0.0, 0.5, 0.1791], ["N", 0.1667, 0.8333, 0.1791], ["N", 0.0, 0.0, 0.1791], ["N", 0.1667, 0.3333, 0.1791], ["N", 0.3333, 0.6667, 0.1791], ["N", 0.3333, 0.1667, 0.1791], ["N", 0.5, 0.5, 0.1791], ["N", 0.6667, 0.8333, 0.1791], ["N", 0.5, 0.0, 0.1791], ["N", 0.6667, 0.3333, 0.1791], ["N", 0.8333, 0.6667, 0.1791], ["N", 0.8333, 0.1667, 0.1791], ["Ga", 0.0, 0.5, 0.2207], ["Ga", 0.1667, 0.8333, 0.2207], ["Ga", 0.0, 0.0, 0.2207], ["Ga", 0.1667, 0.3333, 0.2207], ["Ga", 0.3333, 0.6667, 0.2207], ["Ga", 0.3333, 0.1667, 0.2207], ["Ga", 0.5, 0.5, 0.2207], ["Ga", 0.6667, 0.8333, 0.2207], ["Ga", 0.5, 0.0, 0.2207], ["Ga", 0.6667, 0.3333, 0.2207], ["Ga", 0.8333, 0.6667, 0.2207], ["Ga", 0.8333, 0.1667, 0.2207], ["N", 0.1667, 0.6667, 0.2343], ["N", 0.3333, 1.0, 0.2343], ["N", 0.1667, 0.1667, 0.2343], ["N", 0.3333, 0.5, 0.2343], ["N", 0.5, 0.8333, 0.2343], ["N", 0.5, 0.3333, 0.2343], ["N", 0.6667, 0.6667, 0.2343], ["N", 0.8333, 1.0, 0.2343], ["N", 0.6667, 0.1667, 0.2343], ["N", 0.8333, 0.5, 0.2343], ["N", 0.0, 0.8333, 0.2343], ["N", 1.0, 0.3333, 0.2343], ["H", 0.3333, 1.0, 0.256], ["H", 0.1667, 0.1667, 0.256], ["H", 0.3333, 0.5, 0.256], ["H", 0.5, 0.8333, 0.256], ["H", 0.6667, 0.6667, 0.256], ["H", 0.6667, 0.1667, 0.256], ["H", 0.8333, 0.5, 0.256], ["H", 0.0, 0.8333, 0.256], ["H", 1.0, 0.3333, 0.256], ["O", 0.5528, 0.3031, 0.9117], ["O", 0.0347, 0.0697, 0.8633], ["O", 0.2913, 0.4979, 0.9218], ["O", 0.2893, 0.6849, 0.7702], ["O", 0.1507, 0.137, 0.7959], ["O", 0.7155, 0.7135, 0.7155], ["Al", 0.1651, 0.45, 0.7145], ["O", 0.0221, 0.5184, 0.962], ["O", 0.2919, 0.279, 0.9003], ["O", 0.0334, 0.9907, 0.6345], ["Al", 0.6977, 0.3153, 0.8874], ["O", 0.6494, 0.8544, 0.7584], ["O", 0.8694, 0.5775, 0.7336], ["O", 0.0038, 0.5066, 0.6375], ["Al", 0.136, 0.9453, 0.938], ["Al", 0.8709, 0.1933, 0.7002], ["Al", 0.8536, 0.5962, 0.7742], ["O", 0.355, 0.6574, 0.8642], ["Al", 0.4819, 0.8076, 0.9481], ["O", 0.334, 0.6369, 0.6347], ["O", 0.831, 0.6843, 0.9648], ["O", 0.6334, 0.2953, 0.964], ["Al", 0.3735, 0.176, 0.9013], ["O", 0.8759, 0.6817, 0.6353], ["O", 0.506, 0.0005, 0.8374], ["Al", 0.3964, 0.3103, 0.8472], ["O", 0.975, 0.172, 0.6734], ["Al", 0.0885, 0.1468, 0.8295], ["O", 0.4486, 0.7941, 0.9117], ["O", 0.4184, 0.4988, 0.6812], ["O", 0.4212, 0.2245, 0.8152], ["O", 0.7466, 0.658, 0.913], ["Al", 0.9319, 0.08, 0.9383], ["O", 0.3467, 0.914, 0.684], ["O", 0.4635, 0.9273, 0.7359], ["O", 0.525, 0.9732, 0.9613], ["O", 0.3027, 0.0475, 0.9257], ["Dy", 0.9903, 0.1853, 0.7685], ["O", 0.552, 0.5084, 0.9598], ["O", 0.1277, 0.8149, 0.9606], ["O", 0.1672, 0.3709, 0.9639], ["Al", 0.5352, 0.9844, 0.6976], ["Al", 0.7872, 0.4642, 0.8369], ["O", 0.7693, 0.6937, 0.7703], ["O", 0.0066, 0.6701, 0.6794], ["Al", 0.2421, 0.3229, 0.9347], ["O", 0.7594, 0.6046, 0.8323], ["O", 0.0161, 0.9227, 0.6839], ["Al", 0.3106, 0.4759, 0.6511], ["Dy", 0.5643, 0.9076, 0.8701], ["Al", 0.3284, 0.2334, 0.7858], ["O", 0.3442, 0.2609, 0.959], ["O", 0.4773, 0.4905, 0.8507], ["O", 0.848, 0.2285, 0.6312], ["O", 0.1734, 0.6246, 0.7175], ["Al", 0.0229, 0.3609, 0.8329], ["Al", 0.1733, 0.5234, 0.9473], ["O", 0.6572, 0.8185, 0.634], ["O", 0.4162, 0.414, 0.7766], ["O", 0.1834, 0.5069, 0.8192], ["O", 0.0147, 0.2871, 0.7245], ["Dy", 0.9456, 0.6398, 0.932], ["Al", 0.0051, 0.3374, 0.6533], ["Al", 0.8306, 0.3264, 0.7866], ["Al", 0.7855, 0.8223, 0.7468], ["Al", 0.8548, 0.5274, 0.656], ["Al", 0.7132, 0.549, 0.7163], ["O", 0.6328, 0.3136, 0.8514], ["O", 0.4701, 0.9551, 0.6313], ["Al", 0.3814, 0.0229, 0.6537], ["O", 0.462, 0.4678, 0.6334], ["O", 0.8677, 0.4817, 0.872], ["O", 0.7043, 0.3641, 0.637], ["O", 0.1563, 0.3373, 0.6331], ["O", 0.2385, 0.1765, 0.6856], ["Al", 0.3916, 0.369, 0.7391], ["O", 0.5382, 0.1604, 0.6749], ["O", 0.0272, 0.8407, 0.9107], ["O", 0.7455, 0.4214, 0.7846], ["O", 0.1251, 0.5788, 0.9101], ["O", 0.3678, 0.1548, 0.635], ["Al", 0.4934, 0.1461, 0.8396], ["Al", 0.1244, 0.2357, 0.8822], ["Al", 0.0319, 0.6675, 0.7169], ["O", 0.8069, 0.97, 0.9139], ["O", 0.7103, 0.0805, 0.7183], ["O", 0.4937, 0.6533, 0.8142], ["Al", 0.6281, 0.6463, 0.837], ["O", 0.3009, 0.1881, 0.7487], ["Al", 0.2874, 0.7854, 0.7409], ["O", 0.3068, 0.4678, 0.7344], ["O", 0.0651, 0.2169, 0.9185], ["O", 0.9755, 0.2009, 0.8167], ["O", 0.009, 0.398, 0.7749], ["Al", 0.7122, 0.2219, 0.6566], ["O", 0.0224, 0.6476, 0.7866], ["O", 0.031, 0.0147, 0.9579], ["O", 0.23, 0.3041, 0.8455], ["O", 0.8363, 0.3623, 0.916], ["O", 0.945, 0.9855, 0.7441], ["O", 0.7155, 0.5231, 0.6788], ["Dy", 0.2232, 0.6951, 0.6662], ["Dy", 0.4688, 0.6366, 0.77], ["Al", 0.5761, 0.9008, 0.6496], ["O", 0.0441, 0.3491, 0.8707], ["Al", 0.3485, 0.5459, 0.8375], ["O", 0.6849, 0.8017, 0.8568], ["Al", 0.076, 0.0935, 0.6666], ["O", 0.3761, 0.1559, 0.8649], ["O", 0.8603, 0.3288, 0.6798], ["Al", 0.9788, 0.4383, 0.8918], ["Dy", 0.8622, 0.8527, 0.8863], ["O", 0.6233, 0.7818, 0.9606], ["O", 0.5429, 0.409, 0.721], ["Dy", 0.6143, 0.6766, 0.673], ["O", 0.1541, 0.8287, 0.7338], ["Al", 0.6426, 0.0074, 0.7518], ["Al", 0.5245, 0.3452, 0.9471], ["Dy", 0.1409, 0.0158, 0.7227], ["Al", 0.1259, 0.5706, 0.7881], ["O", 0.6428, 0.1291, 0.891], ["Al", 0.3089, 0.6323, 0.8992], ["O", 0.3231, 0.6754, 0.9634], ["O", 0.8787, 0.3778, 0.8235], ["Dy", 0.4735, 0.3274, 0.6708], ["O", 0.8487, 0.1441, 0.9612], ["O", 0.1834, 0.8517, 0.6377], ["O", 0.7594, 0.1502, 0.7739], ["O", 0.5067, 0.808, 0.6818], ["Al", 0.6866, 0.6716, 0.946], ["O", 0.6804, 0.0533, 0.6677], ["Al", 0.0203, 0.8299, 0.6534], ["Dy", 0.6846, 0.1569, 0.9366], ["O", 0.163, 0.4634, 0.6764]]}, "structure_after_r2scan": {"lattice_angstrom": [[9.567, 5.524, 0.0], [-9.567, 5.524, 0.0], [0.0, 0.0, 47.073]], "sites_fractional": [["Ga", 0.0013, 0.5003, 0.5976], ["Ga", 0.1692, 0.8355, 0.597], ["Ga", 0.0056, 0.0026, 0.5962], ["Ga", 0.1665, 0.3332, 0.5943], ["Ga", 0.3351, 0.6629, 0.5961], ["Ga", 0.3379, 0.1663, 0.597], ["Ga", 0.4966, 0.4947, 0.596], ["Ga", 0.6696, 0.8309, 0.5953], ["Ga", 0.4977, 0.9955, 0.5928], ["Ga", 0.6717, 0.3373, 0.597], ["Ga", 0.8383, 0.6687, 0.5959], ["Ga", 0.8357, 0.1726, 0.5949], ["N", 0.1688, 0.6682, 0.5837], ["N", 0.332, 0.9983, 0.5818], ["N", 0.1719, 0.1681, 0.5827], ["N", 0.3338, 0.4989, 0.5813], ["N", 0.5016, 0.8292, 0.5817], ["N", 0.5039, 0.3322, 0.5827], ["N", 0.6682, 0.6632, 0.5832], ["N", 0.8368, 0.0025, 0.5834], ["N", 0.6644, 0.1667, 0.5823], ["N", 0.8371, 0.5018, 0.5827], ["N", 0.0033, 0.8349, 0.5824], ["N", 0.0028, 0.3377, 0.5812], ["Ga", 0.1667, 0.6668, 0.5417], ["Ga", 0.3322, 0.9998, 0.5407], ["Ga", 0.1678, 0.167, 0.5411], ["Ga", 0.3334, 0.5, 0.5405], ["Ga", 0.4998, 0.832, 0.5405], ["Ga", 0.5006, 0.333, 0.5413], ["Ga", 0.6668, 0.6656, 0.5412], ["Ga", 0.8342, 0.0006, 0.5413], ["Ga", 0.6665, 0.1675, 0.5408], ["Ga", 0.8341, 0.5001, 0.5412], ["Ga", 0.0007, 0.8335, 0.541], ["Ga", 0.0008, 0.3348, 0.5405], ["N", 0.0, 0.5, 0.5273], ["N", 0.1667, 0.8333, 0.5273], ["N", 0.0, 0.0, 0.5273], ["N", 0.1667, 0.3333, 0.5273], ["N", 0.3333, 0.6667, 0.5273], ["N", 0.3333, 0.1667, 0.5273], ["N", 0.5, 0.5, 0.5273], ["N", 0.6667, 0.8333, 0.5273], ["N", 0.5, 0.0, 0.5273], ["N", 0.6667, 0.3333, 0.5273], ["N", 0.8333, 0.6667, 0.5273], ["N", 0.8333, 0.1667, 0.5273], ["Ga", 0.0, 0.5, 0.4857], ["Ga", 0.1667, 0.8333, 0.4857], ["Ga", 0.0, 0.0, 0.4857], ["Ga", 0.1667, 0.3333, 0.4857], ["Ga", 0.3333, 0.6667, 0.4857], ["Ga", 0.3333, 0.1667, 0.4857], ["Ga", 0.5, 0.5, 0.4857], ["Ga", 0.6667, 0.8333, 0.4857], ["Ga", 0.5, 0.0, 0.4857], ["Ga", 0.6667, 0.3333, 0.4857], ["Ga", 0.8333, 0.6667, 0.4857], ["Ga", 0.8333, 0.1667, 0.4857], ["N", 0.1667, 0.6667, 0.4721], ["N", 0.3333, 1.0, 0.4721], ["N", 0.1667, 0.1667, 0.4721], ["N", 0.3333, 0.5, 0.4721], ["N", 0.5, 0.8333, 0.4721], ["N", 0.5, 0.3333, 0.4721], ["N", 0.6667, 0.6667, 0.4721], ["N", 0.8333, 1.0, 0.4721], ["N", 0.6667, 0.1667, 0.4721], ["N", 0.8333, 0.5, 0.4721], ["N", 0.0, 0.8333, 0.4721], ["N", 1.0, 0.3333, 0.4721], ["Ga", 0.1667, 0.6667, 0.4305], ["Ga", 0.3333, 1.0, 0.4305], ["Ga", 0.1667, 0.1667, 0.4305], ["Ga", 0.3333, 0.5, 0.4305], ["Ga", 0.5, 0.8333, 0.4305], ["Ga", 0.5, 0.3333, 0.4305], ["Ga", 0.6667, 0.6667, 0.4305], ["Ga", 0.8333, 1.0, 0.4305], ["Ga", 0.6667, 0.1667, 0.4305], ["Ga", 0.8333, 0.5, 0.4305], ["Ga", 0.0, 0.8333, 0.4305], ["Ga", 1.0, 0.3333, 0.4305], ["N", 0.0, 0.5, 0.4169], ["N", 0.1667, 0.8333, 0.4169], ["N", 0.0, 0.0, 0.4169], ["N", 0.1667, 0.3333, 0.4169], ["N", 0.3333, 0.6667, 0.4169], ["N", 0.3333, 0.1667, 0.4169], ["N", 0.5, 0.5, 0.4169], ["N", 0.6667, 0.8333, 0.4169], ["N", 0.5, 0.0, 0.4169], ["N", 0.6667, 0.3333, 0.4169], ["N", 0.8333, 0.6667, 0.4169], ["N", 0.8333, 0.1667, 0.4169], ["Ga", 0.0, 0.5, 0.3754], ["Ga", 0.1667, 0.8333, 0.3754], ["Ga", 0.0, 0.0, 0.3754], ["Ga", 0.1667, 0.3333, 0.3754], ["Ga", 0.3333, 0.6667, 0.3754], ["Ga", 0.3333, 0.1667, 0.3754], ["Ga", 0.5, 0.5, 0.3754], ["Ga", 0.6667, 0.8333, 0.3754], ["Ga", 0.5, 0.0, 0.3754], ["Ga", 0.6667, 0.3333, 0.3754], ["Ga", 0.8333, 0.6667, 0.3754], ["Ga", 0.8333, 0.1667, 0.3754], ["N", 0.1667, 0.6667, 0.3618], ["N", 0.3333, 1.0, 0.3618], ["N", 0.1667, 0.1667, 0.3618], ["N", 0.3333, 0.5, 0.3618], ["N", 0.5, 0.8333, 0.3618], ["N", 0.5, 0.3333, 0.3618], ["N", 0.6667, 0.6667, 0.3618], ["N", 0.8333, 1.0, 0.3618], ["N", 0.6667, 0.1667, 0.3618], ["N", 0.8333, 0.5, 0.3618], ["N", 0.0, 0.8333, 0.3618], ["N", 1.0, 0.3333, 0.3618], ["H", 0.3333, 1.0, 0.3401], ["H", 0.1667, 0.1667, 0.3401], ["H", 0.3333, 0.5, 0.3401], ["H", 0.5, 0.8333, 0.3401], ["H", 0.6667, 0.6667, 0.3401], ["H", 0.6667, 0.1667, 0.3401], ["H", 0.8333, 0.5, 0.3401], ["H", 0.0, 0.8333, 0.3401], ["H", 1.0, 0.3333, 0.3401], ["Ga", 0.9975, 0.5003, 0.0005], ["Ga", 0.1613, 0.8294, 0.9981], ["Ga", 0.0006, 0.9967, 0.9984], ["Ga", 0.1637, 0.3366, 0.0012], ["Ga", 0.3283, 0.6662, 0.0026], ["Ga", 0.3297, 0.1784, 0.9969], ["Ga", 0.5021, 0.5018, 0.0], ["Ga", 0.6601, 0.8284, 0.0004], ["Ga", 0.4988, 0.9993, 0.9993], ["Ga", 0.6634, 0.3296, 0.0018], ["Ga", 0.8331, 0.6692, 0.0027], ["Ga", 0.8359, 0.1636, 1.0], ["N", 0.1634, 0.6681, 0.0148], ["N", 0.3312, 0.0058, 0.0101], ["N", 0.1628, 0.1675, 0.0128], ["N", 0.3355, 0.5011, 0.0138], ["N", 0.4973, 0.8332, 0.0144], ["N", 0.4968, 0.3335, 0.0139], ["N", 0.6637, 0.6665, 0.0149], ["N", 0.8319, 0.9938, 0.0126], ["N", 0.6678, 0.1634, 0.0135], ["N", 0.83, 0.4984, 0.0138], ["N", 0.0013, 0.8359, 0.0145], ["N", 0.996, 0.3327, 0.0144], ["Ga", 0.1658, 0.6674, 0.0555], ["Ga", 0.3327, 0.0011, 0.0535], ["Ga", 0.1664, 0.1664, 0.0546], ["Ga", 0.3342, 0.5002, 0.0553], ["Ga", 0.5001, 0.8337, 0.0555], ["Ga", 0.4988, 0.3331, 0.0551], ["Ga", 0.6658, 0.6666, 0.0557], ["Ga", 0.8336, 0.9988, 0.0546], ["Ga", 0.667, 0.1657, 0.055], ["Ga", 0.8333, 0.4997, 0.0553], ["Ga", 0.001, 0.8346, 0.0553], ["Ga", 0.9992, 0.3334, 0.0554], ["N", 0.0, 0.5, 0.0688], ["N", 0.1667, 0.8333, 0.0688], ["N", 0.0, 0.0, 0.0688], ["N", 0.1667, 0.3333, 0.0688], ["N", 0.3333, 0.6667, 0.0688], ["N", 0.3333, 0.1667, 0.0688], ["N", 0.5, 0.5, 0.0688], ["N", 0.6667, 0.8333, 0.0688], ["N", 0.5, 0.0, 0.0688], ["N", 0.6667, 0.3333, 0.0688], ["N", 0.8333, 0.6667, 0.0688], ["N", 0.8333, 0.1667, 0.0688], ["Ga", 0.0, 0.5, 0.1103], ["Ga", 0.1667, 0.8333, 0.1103], ["Ga", 0.0, 0.0, 0.1103], ["Ga", 0.1667, 0.3333, 0.1103], ["Ga", 0.3333, 0.6667, 0.1103], ["Ga", 0.3333, 0.1667, 0.1103], ["Ga", 0.5, 0.5, 0.1103], ["Ga", 0.6667, 0.8333, 0.1103], ["Ga", 0.5, 0.0, 0.1103], ["Ga", 0.6667, 0.3333, 0.1103], ["Ga", 0.8333, 0.6667, 0.1103], ["Ga", 0.8333, 0.1667, 0.1103], ["N", 0.1667, 0.6667, 0.1239], ["N", 0.3333, 1.0, 0.1239], ["N", 0.1667, 0.1667, 0.1239], ["N", 0.3333, 0.5, 0.1239], ["N", 0.5, 0.8333, 0.1239], ["N", 0.5, 0.3333, 0.1239], ["N", 0.6667, 0.6667, 0.1239], ["N", 0.8333, 1.0, 0.1239], ["N", 0.6667, 0.1667, 0.1239], ["N", 0.8333, 0.5, 0.1239], ["N", 0.0, 0.8333, 0.1239], ["N", 1.0, 0.3333, 0.1239], ["Ga", 0.1667, 0.6667, 0.1655], ["Ga", 0.3333, 1.0, 0.1655], ["Ga", 0.1667, 0.1667, 0.1655], ["Ga", 0.3333, 0.5, 0.1655], ["Ga", 0.5, 0.8333, 0.1655], ["Ga", 0.5, 0.3333, 0.1655], ["Ga", 0.6667, 0.6667, 0.1655], ["Ga", 0.8333, 1.0, 0.1655], ["Ga", 0.6667, 0.1667, 0.1655], ["Ga", 0.8333, 0.5, 0.1655], ["Ga", 0.0, 0.8333, 0.1655], ["Ga", 1.0, 0.3333, 0.1655], ["N", 0.0, 0.5, 0.1791], ["N", 0.1667, 0.8333, 0.1791], ["N", 0.0, 0.0, 0.1791], ["N", 0.1667, 0.3333, 0.1791], ["N", 0.3333, 0.6667, 0.1791], ["N", 0.3333, 0.1667, 0.1791], ["N", 0.5, 0.5, 0.1791], ["N", 0.6667, 0.8333, 0.1791], ["N", 0.5, 0.0, 0.1791], ["N", 0.6667, 0.3333, 0.1791], ["N", 0.8333, 0.6667, 0.1791], ["N", 0.8333, 0.1667, 0.1791], ["Ga", 0.0, 0.5, 0.2207], ["Ga", 0.1667, 0.8333, 0.2207], ["Ga", 0.0, 0.0, 0.2207], ["Ga", 0.1667, 0.3333, 0.2207], ["Ga", 0.3333, 0.6667, 0.2207], ["Ga", 0.3333, 0.1667, 0.2207], ["Ga", 0.5, 0.5, 0.2207], ["Ga", 0.6667, 0.8333, 0.2207], ["Ga", 0.5, 0.0, 0.2207], ["Ga", 0.6667, 0.3333, 0.2207], ["Ga", 0.8333, 0.6667, 0.2207], ["Ga", 0.8333, 0.1667, 0.2207], ["N", 0.1667, 0.6667, 0.2343], ["N", 0.3333, 1.0, 0.2343], ["N", 0.1667, 0.1667, 0.2343], ["N", 0.3333, 0.5, 0.2343], ["N", 0.5, 0.8333, 0.2343], ["N", 0.5, 0.3333, 0.2343], ["N", 0.6667, 0.6667, 0.2343], ["N", 0.8333, 1.0, 0.2343], ["N", 0.6667, 0.1667, 0.2343], ["N", 0.8333, 0.5, 0.2343], ["N", 0.0, 0.8333, 0.2343], ["N", 1.0, 0.3333, 0.2343], ["H", 0.3333, 1.0, 0.256], ["H", 0.1667, 0.1667, 0.256], ["H", 0.3333, 0.5, 0.256], ["H", 0.5, 0.8333, 0.256], ["H", 0.6667, 0.6667, 0.256], ["H", 0.6667, 0.1667, 0.256], ["H", 0.8333, 0.5, 0.256], ["H", 0.0, 0.8333, 0.256], ["H", 1.0, 0.3333, 0.256], ["O", 0.5404, 0.3031, 0.9111], ["O", 0.0075, 0.0553, 0.8634], ["O", 0.2789, 0.4977, 0.9206], ["O", 0.2743, 0.6804, 0.7704], ["O", 0.1312, 0.1337, 0.7951], ["O", 0.7021, 0.7075, 0.7165], ["Al", 0.1475, 0.445, 0.7148], ["O", 0.0148, 0.5171, 0.962], ["O", 0.2777, 0.2757, 0.8996], ["O", 0.0277, 0.9901, 0.6347], ["Al", 0.6865, 0.3169, 0.8867], ["O", 0.6382, 0.8535, 0.7591], ["O", 0.8554, 0.5711, 0.7347], ["O", 0.9992, 0.5077, 0.6378], ["Al", 0.1246, 0.9398, 0.9375], ["Al", 0.8539, 0.1862, 0.6995], ["Al", 0.8463, 0.5996, 0.7753], ["O", 0.3406, 0.6693, 0.8636], ["Al", 0.4749, 0.8077, 0.9477], ["O", 0.3274, 0.6374, 0.6353], ["O", 0.8231, 0.6836, 0.9647], ["O", 0.625, 0.2934, 0.9636], ["Al", 0.3615, 0.1748, 0.901], ["O", 0.8694, 0.6807, 0.6355], ["O", 0.4906, 0.0018, 0.8366], ["Al", 0.3717, 0.3066, 0.8471], ["O", 0.9681, 0.1718, 0.6737], ["Al", 0.0637, 0.1306, 0.8292], ["O", 0.438, 0.7949, 0.9116], ["O", 0.4108, 0.4986, 0.6816], ["O", 0.4025, 0.2255, 0.8151], ["O", 0.7322, 0.6486, 0.9132], ["Al", 0.9218, 0.0731, 0.9384], ["O", 0.3439, 0.9114, 0.6839], ["O", 0.449, 0.9216, 0.7369], ["O", 0.5196, 0.9737, 0.9611], ["O", 0.2895, 0.0424, 0.9245], ["Dy", 0.9718, 0.1814, 0.7684], ["O", 0.5451, 0.507, 0.9603], ["O", 0.1193, 0.8119, 0.9604], ["O", 0.1616, 0.3717, 0.9635], ["Al", 0.5265, 0.9778, 0.6992], ["Al", 0.7715, 0.4618, 0.8352], ["O", 0.768, 0.7009, 0.7716], ["O", 0.9957, 0.6676, 0.6797], ["Al", 0.2309, 0.3219, 0.9337], ["O", 0.7422, 0.6047, 0.8346], ["O", 0.0089, 0.9215, 0.6841], ["Al", 0.3036, 0.4765, 0.6517], ["Dy", 0.5492, 0.9108, 0.8695], ["Al", 0.31, 0.2338, 0.7857], ["O", 0.3366, 0.2592, 0.9584], ["O", 0.4489, 0.4886, 0.8492], ["O", 0.8418, 0.2289, 0.6312], ["O", 0.1584, 0.621, 0.7179], ["Al", 0.0121, 0.3536, 0.8335], ["Al", 0.1653, 0.5234, 0.9469], ["O", 0.6562, 0.8218, 0.6345], ["O", 0.4022, 0.415, 0.7763], ["O", 0.1709, 0.5034, 0.8193], ["O", 0.9963, 0.2839, 0.7245], ["Dy", 0.9326, 0.6343, 0.9317], ["Al", 0.9982, 0.3369, 0.6537], ["Al", 0.8183, 0.3251, 0.7886], ["Al", 0.7736, 0.8211, 0.7472], ["Al", 0.8472, 0.5261, 0.6563], ["Al", 0.7004, 0.5435, 0.7166], ["O", 0.62, 0.3115, 0.8506], ["O", 0.4765, 0.9629, 0.632], ["Al", 0.3806, 0.0243, 0.6541], ["O", 0.4568, 0.4687, 0.6339], ["O", 0.8529, 0.4794, 0.8714], ["O", 0.699, 0.3653, 0.6368], ["O", 0.1508, 0.3382, 0.6334], ["O", 0.231, 0.1759, 0.686], ["Al", 0.3777, 0.3685, 0.7388], ["O", 0.5328, 0.1625, 0.6749], ["O", 0.0127, 0.8346, 0.9108], ["O", 0.7403, 0.4301, 0.7899], ["O", 0.113, 0.5801, 0.9096], ["O", 0.3612, 0.1521, 0.6352], ["Al", 0.4777, 0.1477, 0.8388], ["Al", 0.1053, 0.2251, 0.8818], ["Al", 0.0174, 0.6633, 0.7172], ["O", 0.795, 0.9603, 0.9149], ["O", 0.6965, 0.0775, 0.7198], ["O", 0.4845, 0.6624, 0.8134], ["Al", 0.6102, 0.6448, 0.8373], ["O", 0.287, 0.1886, 0.7486], ["Al", 0.2714, 0.7812, 0.7414], ["O", 0.2912, 0.4654, 0.734], ["O", 0.0525, 0.2104, 0.9185], ["O", 0.9561, 0.1927, 0.8168], ["O", 0.9938, 0.396, 0.7753], ["Al", 0.7051, 0.2238, 0.6567], ["O", 0.0143, 0.6497, 0.7873], ["O", 0.0228, 0.0109, 0.9581], ["O", 0.201, 0.283, 0.846], ["O", 0.8262, 0.3666, 0.9162], ["O", 0.9306, 0.9849, 0.7436], ["O", 0.7064, 0.5199, 0.6792], ["Dy", 0.2105, 0.6914, 0.6664], ["Dy", 0.4534, 0.637, 0.7692], ["Al", 0.5816, 0.9083, 0.6509], ["O", 0.0295, 0.3445, 0.8714], ["Al", 0.3395, 0.5636, 0.8364], ["O", 0.6627, 0.7969, 0.858], ["Al", 0.0689, 0.0927, 0.6669], ["O", 0.363, 0.1565, 0.8646], ["O", 0.8532, 0.3308, 0.6797], ["Al", 0.966, 0.4388, 0.8912], ["Dy", 0.8436, 0.8419, 0.886], ["O", 0.6146, 0.7799, 0.9609], ["O", 0.5302, 0.4045, 0.7214], ["Dy", 0.6072, 0.6747, 0.6731], ["O", 0.1395, 0.8258, 0.7337], ["Al", 0.6282, 0.0056, 0.7533], ["Al", 0.5168, 0.345, 0.9467], ["Dy", 0.127, 0.0142, 0.7236], ["Al", 0.1119, 0.5671, 0.7885], ["O", 0.635, 0.1307, 0.8909], ["Al", 0.2962, 0.6354, 0.8987], ["O", 0.3167, 0.6745, 0.9632], ["O", 0.8703, 0.3743, 0.8248], ["Dy", 0.4628, 0.3252, 0.671], ["O", 0.8414, 0.1419, 0.9611], ["O", 0.1764, 0.8481, 0.6378], ["O", 0.7424, 0.1502, 0.775], ["O", 0.5124, 0.813, 0.6829], ["Al", 0.6778, 0.6698, 0.9461], ["O", 0.6835, 0.0605, 0.6695], ["Al", 0.0134, 0.8294, 0.6535], ["Dy", 0.68, 0.1585, 0.9361], ["O", 0.1542, 0.4626, 0.6767]]}, "definitions": "The barrier for holes is the channel's valence edge less the insulator's, and that for electrons is the insulator's conduction edge less the channel's. By our own rule, the glass's valence edge passes over one filled level for every 20 anions, which in oxides usually puts it 0.2 to 0.7 eV under the highest, and with nitrogen can put it further. Its conduction edge passes over up to as many empty levels that are spread over fewer than ten atoms.", "run_times": ["r²SCAN and HSE06 on the channel's crystal in our DFT code (4 atoms): 11 s on 16 vCPUs (Intel Xeon).", "melt, quench and vibrations of the glass with PET-MAD, 6 runs (115 atoms): 1,027 to 2,901 s each on 4 vCPUs (AMD EPYC, Intel Xeon).", "r²SCAN relaxation of the glass in our DFT code, 6 runs (115 atoms): 144 to 357 s each on 16 vCPUs (AMD EPYC, Intel Xeon).", "levels of the glass in our DFT code, once with HSE06 and twice with dielectric-dependent PBE0, 6 runs (115 atoms): 161 to 325 s each on 16 vCPUs (AMD EPYC, Intel Xeon).", "melt and quench of the insulator on the channel with PET-MAD, 10 runs (302 atoms): 867 to 1,705 s each on 16 vCPUs (AMD EPYC, Intel Xeon).", "r²SCAN relaxation of the stack in our DFT code, 10 runs (392 atoms): 361 to 684 s each on 16 vCPUs (AMD EPYC, Intel Xeon)."]}